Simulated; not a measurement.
{"formula": "NiIr", "space_group": "Pmma", "property": "Mössbauer parameters", "of": {"nucleus": "193Ir"}, "method": {"name": "r²SCAN", "program": "dft", "known_error": "These runs use the DFT code's usual PAW data, as the ground state did."}, "notes": ["The hyperfine field rests on the calculated magnetic order, leaves out its orbital and dipolar parts, which can be as large, and isn't given as a value. It has hardly been tested at this nucleus, and may be several times off.", "Spin–orbit coupling is left out, which can move the gradients at and beside Ir. In our tests it moved some heavy elements' by next to nothing, and Bi's in Bi₂Se₃ by over half.", "The gradients are those of the magnetic state, whose order, uneven filling of the orbitals or slight distortion can give a site a gradient or an asymmetry that the structure's symmetry forbids."], "caution": "The crystal's structure or ground state is in some doubt; see the notes after the results.", "structure": {"cell": {"a": 4.241, "b": 2.685, "c": 4.374}, "sites": [["Ni", "2e", 0.25, 0, 0.1696], ["Ir", "2f", 0.25, 0.5, 0.6745]], "relaxed_in": "r²SCAN", "starting_structure": "a calculated one from the Open Quantum Materials Database"}, "values": {"sites": {"Ir": {"isomer_shift_mm_per_s": 0.55, "quadrupole_splitting_mm_per_s": -1.05, "Vzz_1e21_V_per_m2": -6.81, "asymmetry": 0.12, "Vzz_axis": "along b (towards a neighbouring Ir)", "contact_hyperfine_field_T": null}}}, "ground_state": {"method": "r²SCAN", "program": "dft", "energy_above_hull_meV_per_atom": 90, "magnetic_order": "antiferromagnetic", "kind_of_order_is_decided_in_this_method": false}, "notes_on_the_results": {"notes": ["The parameters are for atoms at rest. Velocities are for the γ ray of 73 keV. The splitting has the sign of eQVzz, for the ground level's tabulated quadrupole moment Q of +751 mb (Stone, IAEA, INDC(NDS)-0833, 2021).", "At Ir the calculation gives a contact hyperfine field of zero.", "By Löwdin's projections in the DFT code, Ir's d orbitals hold 7.96 electrons, and dxy + dx²−y² − (dxz + dyz)/2 − dz² is −0.04, with z along the axis of Vzz. These counts move charge from anions to cations, so they compare only between sites with like neighbours, and to about 0.03 electron. A positive imbalance makes Vzz more positive, but uneven p orbitals, which aren't counted, often outweigh it.", "The isomer shift is against Ir metal, from the density at the nucleus by a straight line that is fitted to the measured shifts of 7 sites. So few sites make the known error itself unsure, and five of them are complex ions, which we calculated in salts of our own choice.", "The remaining notes are on the crystal's structure and ground state.", "The crystal lies 90 meV per atom above another structure of this formula, one from Alexandria in space group I4_1/amd.", "The magnetic order is undecided, since the lowest states are too close to rank with confidence. DFT often gives a metal weak moments that the real one lacks, so this one's may not be real.", "We don't give the band gap with spin–orbit coupling, which is in doubt."]}, "run_times": {"this_property": ["r²SCAN single point with electric field gradients (8 atoms, 3,920 k-points, spin-polarised): 4.8 min on 16 vCPUs (Intel Xeon).", "r²SCAN single point with electric field gradients on a coarser k-mesh as a check (8 atoms, 1,936 k-points, spin-polarised): 79 s on 16 vCPUs (Intel Xeon).", "r²SCAN single point (8 atoms, 2,178 k-points, spin-polarised): 50 s on 16 vCPUs (Intel Xeon).", "Together these used 1.8 vCPU-hours."]}}